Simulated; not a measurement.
{"property": "binding of a point defect to a dislocation", "host": "AlAs", "host_structure": "zinc-blende", "dislocation": "30° Shockley partial", "burgers_vector": "1/6⟨112⟩, 2.32 Å long", "line": "⟨110⟩", "glide_plane": "{111}", "core": "Al core", "form": "glide set, with its core atoms paired along the line", "defect": "Ti in place of Al", "series": ["Substitutes for Al, and its vacancy, at the 30° Shockley partial (Al core) in AlAs, by defect", "Ti in place of Al at the dislocations of AlAs, by dislocation"], "definition": "The defect's energy in the perfect crystal less that at its best place found at the core, each over the same cell without it, so that a positive value means attraction. The defect is defined by the atoms added and removed, and may take any shape. The main value has the Fermi level at the middle of each method's own gap, and on each side the charge that HSE06 makes stable there, among those found. The cores' own bands keep their filling.", "cell": "A periodic cell of 576 atoms, 16.1 Å long along the line, has two straight dislocations of opposite sign, joined by a ribbon of intrinsic stacking fault. Each lies 19 Å from the nearest other, and the cell was strained to cancel its mean stress, except along the line. The two cores are chemically unlike, and can carry opposite charges, which shifts each one's electrostatic potential. One dislocation takes the defect.", "method": "Plane-wave PAW DFT in our DFT code, at 0 K, with no vibrations or spin–orbit coupling. Every run has a cutoff of 330 eV (the middle of its fade, and below the program's default for many elements), with our DFT code's larger frozen core for As, and Gaussian smearing of 0.01 eV. r²SCAN relaxed the structures, at its own lattice. The values in HSE06 and a dielectric-dependent r²SCAN hybrid (12.1% exact exchange, which is 1/ε∞ in r²SCAN) are single points on those. Each supercell's energy follows our DFT code's search for lower electronic states, magnetic ones included. The reference is a perfect supercell of 576 atoms with the same length along the line. Forces are under 0.02 eV/Å, at the k-point (¼, ¼, ¼). Charged cells have Kumagai and Oba's correction, with r²SCAN's static permittivity (a mean of 10.3), and the two cells are aligned by the potential at the atoms farthest from the cores. A charge counts only where our own test finds its carriers bound to the defect, and not spread through the cell or along a core. A carrier that only a hybrid's own relaxation would trap is missed.", "search": "At the core the learned potential PET-MAD made 62 relaxations, from unlike sites and from random leaps. At each charge of the main search another learned potential relaxed 42 starts. DFT relaxed 24 structures: the lowest of those and some sites picked for their strain or bonding, and at other charges its own lowest and some with a bond opened, and some for their likeness to the crystal's best. The perfect crystal was searched likewise, with 3 in DFT.", "known_errors": "This kind of calculation missed its small check against measurements. In Si, r²SCAN binds neutral O 44% and neutral B 90% more strongly than measured, and neutral Au 53% more weakly, though measurements average over sites. A weaker check of sites, mostly against images of nitride alloys, passed with 9 of 10: in eight cases in GaN, AlN and diamond (four from one experiment) r²SCAN puts the solute on the observed side of the core, as its size alone would, and in GaN it picks the dislocation that gathers more Al, but not the one that gathers more Mg. Binding energies in other hosts, and the charge levels, are unchecked. In 15 repeats, a cell with 1.8 times the atoms changed r²SCAN's binding by 0.025 eV (3%) on average, and by up to 0.08 eV (20%) for a charged dopant in GaAs. In 5, a longer line changed it by 0.016 eV (1%) on average. In 29 random cases, two searches from different seeds, one twice as wide and neither with exchanges of atoms, gave main values within 0.05 eV in 25. For a vacancy and an interstitial in SiC they differed by 0.6 and 0.7 eV (19 and 66%). In 6 cases the energy at some charge differed by over 0.1 eV, so the other charges and the levels are less sure. On 67 bindings in 14 semiconductors, r²SCAN in VASP differed by 0.024 eV (2%) on average, and at most by 0.18 eV (43%), for Cu in InP. That leaves out five in which VASP ended in another spin state, and those in which it gave no value. In 58 tests of r²SCAN, PBEsol and RPBE on small cells, these settings gave forces within 0.5% of those at 600 eV with the default cores.", "charge": {"at_the_core": 0, "in_the_perfect_crystal": 0}, "binding_energy_eV": {"r²SCAN": 0.38, "HSE06": 0.35, "dielectric-dependent r²SCAN hybrid": 0.36}, "by_charge": {"+3": {"r²SCAN at the core": "4 As + 1 Al at 2.46–3.07 Å, 0.0 μB, but not stable while the clean core is neutral, so the core itself may hold these carriers", "r²SCAN in the perfect crystal": "not calculated"}, "+2": {"r²SCAN at the core": "4 As + 1 Al at 2.46–3.05 Å, 1.0 μB, but not stable while the clean core is neutral, so the core itself may hold these carriers", "r²SCAN in the perfect crystal": "not calculated"}, "+1": {"r²SCAN at the core": "4 As + 1 Al at 2.46–3.05 Å, 0.0 μB", "r²SCAN in the perfect crystal": "4 As at 2.47–2.48 Å, 0.0 μB", "binding_eV": {"r²SCAN": 0.59, "HSE06": 0.6}}, "0": {"r²SCAN at the core": "4 As + 1 Al at 2.51–3.02 Å, 1.0 μB", "r²SCAN in the perfect crystal": "4 As at 2.52 Å, 1.0 μB", "binding_eV": {"r²SCAN": 0.38, "HSE06": 0.35}}, "−1": {"r²SCAN at the core": "changes the other dislocation's bonds, probably by passing carriers to it", "r²SCAN in the perfect crystal": "4 As at 2.55 Å, 2.0 μB"}}, "charge_levels": {"about": "Transitions between the charges that count, in eV above the perfect crystal's valence edge, so with no shallow, hydrogen-like ones. HSE06 has only the charges that r²SCAN makes stable, or nearly so, in or near its gap, at the core or in the crystal. The core's are given only within the window in which the clean core stays neutral, as judged by the clean array's bands and by opening a bond to trap two carriers.", "r²SCAN": {"crystal's_gap": 1.81, "in_the_perfect_crystal": {"+1/0": 0.75, "0/−1": 1.54}, "window": [0.69, 1.4], "at_the_core": {"+1/0": 0.96}, "binding_eV_with_the_Fermi_level_at_the_window's_ends": [0.59, 0.38]}, "HSE06": {"crystal's_gap": 2.09, "in_the_perfect_crystal": {"+1/0": 0.65, "0/−1": 1.69}, "window": [0.86, 1.83], "at_the_core": {"+1/0": 0.9}, "binding_eV_with_the_Fermi_level_at_the_window's_ends": [0.21]}}, "by_place": {"about": "r²SCAN's binding at each unlike place that it relaxed, with the charge 0 there and in the perfect crystal.", "columns": ["x from the core's middle (Å)", "y", "the clean site's volume (% over the crystal's)", "nearest atoms", "binding (eV)"], "rows": [[3.0, 0.2, -3.5, "4 As + 1 Al at 2.51–3.02 Å", 0.38], [1.8, -2.9, 4.5, "4 As at 2.53–2.58 Å", 0.36], [-2.8, 0.3, -3.5, "4 As + 1 Al at 2.50–3.02 Å", 0.32], [3.2, 0.3, 0.6, "4 As at 2.50–2.56 Å", 0.29], [-0.8, 3.4, -4.9, "4 As at 2.48–2.59 Å", 0.2], [-9.8, -9.5, 0.1, "4 As at 2.52 Å", 0.01, "between the dislocations"], [0.2, 0.5, 0.9, "3 As + 1 Al at 2.47–2.76 Å", -0.23]]}, "structures_in_r²SCAN": {"about": "Of the main states. Atoms are given in Å from the guest, with z along the line, and at the core y normal to {111}. The crystal's nearest neighbours are 2.46 Å apart. A Löwdin charge depends on its basis, and suits only a comparison of the two places.", "clean_core": {"period_ang": 8.03, "in_8.03_ang_of_line": {"rings_of_3_4_5_or_7_atoms": {"5": 3}, "atoms_without_their_four_usual_neighbours": {"Al bonded to 1 Al and 3 As": 2}}, "shortest_and_longest_bonds_ang": {"Al–As": [2.41, 2.56], "Al–Al": [2.59, 2.59]}, "least_and_greatest_bond_angle_deg": [87, 128]}, "at_the_core": {"ang_from_the_core's_middle": 3.0, "side": "level with its middle", "clean_site's_Voronoi_volume_percent_over_the_crystal's": -3.5, "clean_site's_neighbours": {"As": 4}, "nearest_atoms": "4 As + 1 Al at 2.51–3.02 Å", "ang_off_its_site": 0.37, "host_atoms_that_moved_over_0.3_bonds": 0, "Lowdin_charge_e": 0.93, "moment_added_to_the_cell_muB": 1.0, "guest's_Hirshfeld_moment_muB": 0.93, "atoms": ["Ti 0.00 0.00 0.00", "As -0.77 -0.84 2.23", "As -0.99 -0.77 -2.22", "As 0.51 2.53 0.24", "As 2.50 -0.69 -0.17", "Al -2.83 0.36 -1.00", "Al -2.79 0.35 1.67", "Al -1.08 -3.20 1.59", "Al -0.59 3.43 -1.74", "Al 2.42 -3.15 -0.36", "As 0.07 -3.99 -0.46", "Al 0.35 0.13 -4.04", "Al 3.70 0.11 1.86", "Al -0.59 3.47 2.22", "Al 0.35 0.14 4.15", "Al -1.15 -3.20 -2.49", "As -2.91 2.71 -1.62", "Al 3.79 0.10 -2.09", "Al 2.80 3.39 0.12"]}, "in_the_perfect_crystal": {"nearest_atoms": "4 As at 2.52 Å", "ang_off_its_site": 0.0, "host_atoms_that_moved_over_0.3_bonds": 0, "Lowdin_charge_e": 0.95, "moment_added_to_the_cell_muB": 1.0, "guest's_Hirshfeld_moment_muB": 0.91, "relaxation_volume_from_the_cell's_pressure_ang3": 5.6, "atoms": ["Ti 0.00 0.00 0.00", "As 1.20 -0.85 -2.04", "As -0.02 2.52 0.00", "As 1.20 -0.85 2.04", "As -2.38 -0.82 0.00", "Al 0.00 0.00 4.02", "Al 0.00 0.00 -4.02", "Al -2.32 -3.28 0.00", "Al 2.32 3.29 0.00", "Al 1.17 -3.30 -2.02", "Al 3.51 0.00 2.02", "Al 1.17 -3.30 2.02", "Al -1.17 3.31 2.02", "Al 3.51 0.00 -2.02", "Al -1.17 3.30 -2.02", "Al -3.51 0.00 2.02", "Al -3.51 0.00 -2.02"]}}, "run_times": ["r²SCAN relaxation of the host alone in the dipole's cell, with a search for lower electronic states, in our DFT code (576 atoms): 28 s on one H100.", "a search of a defect's sites and shapes, with the learned potential PET-MAD, 2 runs (576 atoms): 158 to 211 s each on 16 vCPUs (Intel Xeon).", "r²SCAN relaxation of the defect in the dipole's cell, with a search for lower electronic states, in our DFT code, 24 runs (576 atoms): 48 to 122 s each on one H100.", "relaxations with a learned potential, and not DFT, 8 runs (576 atoms): 4 to 10 s each on one shared H100.", "r²SCAN relaxation of the host after the guest has left, in the dipole's cell, with a search for lower electronic states, in our DFT code, 4 runs (576 atoms): 28 to 45 s each on one H100.", "HSE06 single point of the defect in the dipole's cell, with a search for lower electronic states, in our DFT code, 6 runs (576 atoms): 66 to 161 s each on one H100.", "HSE06 single point of the host alone in the dipole's cell, with a search for lower electronic states, in our DFT code (576 atoms): 48 s on one H100.", "r²SCAN relaxation of carriers that the clean core traps, in the dipole's cell, with a search for lower electronic states, in our DFT code, 2 runs (576 atoms): 27 to 141 s each on one H100.", "HSE06 single point of carriers that the clean core traps, in the dipole's cell, with a search for lower electronic states, in our DFT code (576 atoms): 49 s on one H100.", "dielectric-dependent r²SCAN hybrid single point of the defect in the dipole's cell, with a search for lower electronic states, in our DFT code (576 atoms): 143 s on one H100.", "dielectric-dependent r²SCAN hybrid single point of the host alone in the dipole's cell, with a search for lower electronic states, in our DFT code (576 atoms): 67 s on one H100.", "r²SCAN relaxation of the host alone in the perfect supercell, with a search for lower electronic states, in our DFT code (576 atoms): 24 s on one H100.", "r²SCAN relaxation of the defect in the perfect supercell, with a search for lower electronic states, in our DFT code, 3 runs (576 atoms): 47 to 77 s each on one H100.", "HSE06 single point of the defect in the perfect supercell, with a search for lower electronic states, in our DFT code, 3 runs (576 atoms): 61 to 315 s each on one H100.", "HSE06 single point of the host alone in the perfect supercell, with a search for lower electronic states, in our DFT code (576 atoms): 50 s on one H100.", "dielectric-dependent r²SCAN hybrid single point of the defect in the perfect supercell, with a search for lower electronic states, in our DFT code (576 atoms): 279 s on one H100.", "dielectric-dependent r²SCAN hybrid single point of the host alone in the perfect supercell, with a search for lower electronic states, in our DFT code (576 atoms): 72 s on one H100."]}